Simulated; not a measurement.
{"formula": "Cs2KPtO2", "space_group": "Pnnm", "property": "effective masses", "method": {"name": "r²SCAN+rVV10 without spin–orbit coupling or phonons, as the bare bands' conductivity masses, averaged over each edge's carriers at 300 K", "program": "The DFT code and BoltzTraP2 26.3.1"}, "notes": ["A carrier's mass is the harmonic mean over directions.", "The distance to the next band is the least at one k-point, among the states within 0.1 eV of the edge.", "A density-of-states mass is that of one band with both spins which would hold as many carriers.", "Spin–orbit coupling on its heavy atoms can change the masses markedly.", "The moments are held in their order, which a real crystal may have lost at 300 K. Another order, even of nearly the same energy, can halve or double a heavy mass.", "Values are capped at 50 mₑ. A heavier mass is only rough, and the interpolation's noise can make it far too light.", "Coordinates of k are in the reciprocal axes of the conventional cell.", "The remaining notes are on the crystal's structure and ground state.", "Without a U, the gap in r²SCAN+rVV10 of a compound with moments on an open d shell can be several times too narrow.", "The magnetic orders were compared without spin–orbit coupling, which is strong on Pt, and can change which is lowest.", "r²SCAN+rVV10 can choose the wrong magnetic order, or give one to a crystal that really has none."], "caution": "Some of these results are doubtful; see the notes after them.", "structure": {"cell": {"a": 6.288, "b": 11.185, "c": 4.281}, "sites": [["Cs", "4g", 0.3821, 0.2458, 0], ["K", "2a", 0, 0, 0], ["Pt", "2c", 0, 0.5, 0], ["O", "4g", 0.2618, 0.5923, 0]], "relaxed_in": "r²SCAN+rVV10", "starting_structure": "a calculated one from the Alexandria database"}, "values": {"electron_mass_mₑ": 3.9, "electron_masses_by_direction_mₑ": {"along a": 3.1, "along b": 3.2, "along c": 8.3}, "electron_density_of_states_mass_mₑ": 2.6, "effective_density_of_conduction_states_at_300_K_per_cm3": 1e+20, "conduction_bottom_at": "Γ", "distance_to_the_next_conduction_band_of_its_spin_eV": 0.0, "distance_to_the_conduction_bottom_of_the_other_spin_eV": 1.2, "hole_mass_mₑ": 6.7, "hole_masses_by_direction_mₑ": {"along a": 2.6, "along c": 21, "along b": "over 50"}, "hole_density_of_states_mass_mₑ": 10, "effective_density_of_valence_states_at_300_K_per_cm3": 8.5e+20, "valence_top_at": "near k = (0.5, 0.47, 0.2)", "distance_to_the_next_valence_band_of_its_spin_eV": 0.0, "distance_to_the_valence_top_of_the_other_spin_eV": 0.28}, "ground_state": {"method": "r²SCAN+rVV10", "program": "dft", "energy_above_hull_meV_per_atom": 55, "magnetic_order": "ferromagnetic", "kind_of_order_is_decided_in_this_method": false}, "notes_on_the_results": {"notes": ["Holes, whose edge lies at a point near k = (0.5, 0.47, 0.2): 2.61 mₑ along a, 20.9 along c and 53 along b, with a harmonic mean of 6.66. Their density-of-states mass, that of one band with both spins which would hold as many carriers as all their valleys do, is 10.5 mₑ. Two bands of one spin meet at the edge, to within 5 meV. The other spin's edge lies about 0.28 eV lower.", "HSE06 puts the valence top near k = (0, 0, 0.4), so the holes' masses may differ from these.", "The gap of these bands, 0.18 eV, is well under HSE06's, 1.41, but HSE06 can overstate the gaps of such compounds, so either may be the nearer.", "The real crystal may be a metal, without these band edges.", "The remaining notes are on the crystal's structure and ground state.", "The magnetic order is undecided, since the lowest states are too close to rank with confidence.", "The gap depends on the order: in r²SCAN+rVV10 and on the same k-points, another state, with opposed spins and no net moment, has a gap that is 0.10 eV wider."], "on_the_method": {"known_error": "We have no test on magnets or on bands as narrow as its electrons' and holes', whose masses depend strongly on the functional, and whose real carriers often hop as small polarons."}}, "run_times": {"this_property": ["r²SCAN+rVV10 single point with band energies, 7 runs (12 atoms, 120 k-points, spin-polarised): from 6 s (bands at 2 k-points) to 18 s (bands at 320 k-points) on 16 vCPUs, summing to 96 s.", "BoltzTraP2, band interpolation and Boltzmann transport (12 atoms, 6 bands, 517 irreducible k-points): 18 s on 4 vCPUs (AMD EPYC).", "Together these used 27 vCPU-minutes."]}}